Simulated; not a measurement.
{"material": "amorphous Ta₈₃La₁₇ oxide", "family": "optical oxide films and glasses", "design": {"base": "Ta", "second": "La", "second_percent": 17, "third": null, "third_percent": 0, "fourth": null, "fourth_percent": 0}, "nominal_atomic_percent": {"La": 5.11, "O": 69.97, "Ta": 24.92}, "method": "One cell of this glass, which learned potentials quenched from the melt and DFT then relaxed. One cell's values scatter about the glass's. Springs kept the hot anions from pairing. So fast a quench leaves more disorder than a real glass has, and the composition may really crystallise or unmix. VASP then calculated the cells in r²SCAN+rVV10 at one k-point, without spin. A cell counts as relaxed if no force is over 0.15 eV/Å. A learned potential proposes how the ions follow a strain or a field, and directions in which it slides are pinned. That can leave one cell's modulus a fifth too high. The moduli are Voigt's averages, an upper bound. Neighbours are counted within 1.32 times the cation's usual distance to its three nearest anions, and their means are over the cations. The mean bond length averages each kind of bond's median. The formation energy is from the elements' crystals and molecules, whose runs had their own cutoff and k-meshes, with no correction. The electrons' responses are plain r²SCAN's. The spectrum is of independent electrons on a finer mesh, with the empty bands raised by HSE06's shift. Tauc's line is fitted where α is 30,000 to 200,000 per cm, and no gap is given where it ends well below the cells' lowest transitions. The index is at 633 nm, from ε∞ in a finite field, with that spectrum's dispersion.", "check_against_measurements": {"summary": "Against measurements on dense films and bulk glasses of oxides and oxynitrides, this method's mean error, and its root-mean-square error in a change, were: density 1% low and 5% (45 cases); Young's modulus 18% low and 21% (29 cases); index 1% high and 3% (34 cases); dielectric constant κ 3% low and 37% (76 cases); Tauc gap 13% low and 23% (31 cases, and 1 with no value). Over amorphous materials of all sorts, they were 1% high and 2% for 50 bond lengths, and 1% high and 13% for 53 coordination numbers. No formation energy or thermal conductivity was compared.", "properties": {"density": {"bar": "met", "least_change_taken_as_resolved": "12%"}, "Young's modulus": {"bar": "missed, with an error in a change of 21% (23% among films), against a bar of 11% and 64% for predicting no change", "least_change_taken_as_resolved": "26%"}, "refractive index": {"bar": "missed, with an error in a change of 4.1% among films, against a bar of 3.5% and 19% for predicting no change", "least_change_taken_as_resolved": "7%"}, "dielectric constant κ": {"bar": "missed, with an error in a change of 37% (45% among films), against a bar of 15% and 90% for predicting no change", "least_change_taken_as_resolved": "57%"}, "Tauc gap": {"bar": "missed, with an error in a change of 23%, against a bar of 9% and 39% for predicting no change", "least_change_taken_as_resolved": "26%"}, "mean bond length": {"bar": "missed, with an error in a change of 2.7% among films, against a bar of 2% and 22% for predicting no change", "least_change_taken_as_resolved": "4%"}, "mean coordination number": {"bar": "missed, with an error in a change of 13% (15% among films), against a bar of 10% and 69% for predicting no change", "least_change_taken_as_resolved": "17%"}}}, "atoms_in_the_cell": {"La": 5, "O": 70, "Ta": 25}, "density_g_per_cm3": 7.159, "youngs_modulus_gpa": 72.971, "mean_coordination": 5.833, "mean_bond_length_angstrom": 2.081, "formation_energy_ev_per_atom": -3.126, "static_dielectric_constant": 15.372, "refractive_index": 2.025, "tauc_gap_ev": 4.88, "bulk_modulus_gpa": 58.253, "shear_modulus_gpa": 28.256, "electronic_dielectric_constant": 3.951, "hse06_gap_between_levels_at_gamma_ev": 4.737, "failures": [], "structure_from_the_learned_potential": {"cubic_cell_side_angstrom": 11.479, "positions_angstrom": {"La": [[5.891, 4.311, 1.953], [5.443, 8.385, 7.922], [9.027, 9.951, 3.559], [4.924, 9.917, 2.897], [2.398, 3.164, 0.173]], "O": [[8.487, 1.403, 10.063], [2.406, 7.04, 0.689], [4.623, 11.002, 7.647], [7.191, 0.281, 7.66], [9.859, 11.131, 8.164], [7.426, 6.144, 2.053], [1.191, 7.236, 9.488], [7.169, 7.993, 6.413], [0.671, 7.143, 3.454], [4.224, 6.424, 6.686], [3.391, 1.213, 10.386], [10.307, 6.601, 0.503], [8.399, 5.611, 5.743], [0.875, 2.257, 9.964], [0.039, 2.879, 1.137], [10.042, 2.997, 8.38], [5.906, 5.967, 4.582], [3.382, 8.205, 3.055], [9.478, 1.051, 1.123], [4.787, 3.228, 11.42], [1.353, 0.575, 0.889], [4.467, 9.496, 5.439], [9.983, 4.966, 2.427], [0.093, 9.196, 7.894], [9.968, 7.797, 9.521], [9.941, 4.01, 10.722], [3.923, 5.469, 2.871], [1.916, 2.601, 4.725], [3.139, 11.47, 4.114], [3.159, 9.494, 0.707], [5.242, 5.925, 0.252], [3.528, 4.091, 6.423], [9.674, 3.052, 5.761], [9.15, 7.405, 3.947], [6.81, 8.652, 3.782], [5.454, 1.02, 3.621], [3.83, 7.929, 9.669], [10.456, 10.257, 5.45], [0.161, 1.268, 6.464], [11.051, 1.799, 3.591], [9.136, 8.52, 1.482], [6.205, 6.453, 9.075], [5.542, 2.09, 9.057], [7.468, 3.265, 3.295], [7.276, 10.644, 1.836], [1.284, 5.051, 1.849], [4.745, 3.493, 4.279], [10.96, 10.754, 2.472], [7.804, 4.027, 8.097], [3.237, 2.349, 2.251], [1.756, 10.546, 6.551], [1.404, 4.147, 7.98], [4.523, 0.134, 0.76], [3.782, 4.9, 9.308], [0.071, 4.631, 5.251], [6.586, 11.383, 10.452], [2.475, 6.033, 4.699], [0.328, 9.004, 11.442], [1.503, 6.587, 7.032], [10.444, 5.516, 7.996], [6.724, 1.73, 0.799], [0.833, 4.816, 10.735], [4.107, 1.334, 6.067], [6.547, 2.286, 6.142], [7.135, 4.101, 10.653], [8.258, 0.548, 4.274], [9.038, 10.287, 10.887], [10.82, 7.385, 6.172], [2.198, 10.156, 9.952], [7.472, 9.299, 8.782]], "Ta": [[9.205, 4.475, 6.915], [0.588, 6.409, 5.203], [2.367, 8.266, 10.677], [11.32, 7.378, 8.155], [3.47, 10.914, 5.989], [3.564, 1.925, 3.979], [8.2, 10.903, 9.045], [2.462, 6.717, 2.563], [7.355, 7.177, 4.847], [4.208, 5.241, 4.941], [0.032, 2.607, 5.184], [7.0, 1.85, 4.331], [5.263, 1.422, 10.962], [5.594, 1.217, 7.42], [2.728, 11.152, 11.425], [11.188, 4.734, 0.945], [10.101, 8.55, 11.244], [11.187, 0.967, 1.872], [9.128, 6.667, 2.19], [0.124, 3.722, 9.294], [2.934, 5.319, 7.675], [8.553, 3.218, 9.731], [11.288, 10.828, 6.898], [7.866, 0.224, 0.5], [5.556, 5.172, 10.152]]}}, "structure_relaxed_by_dft": {"cubic_cell_side_angstrom": 11.371, "positions_angstrom": {"La": [[5.648, 4.287, 2.112], [5.49, 8.355, 7.777], [8.995, 9.772, 3.514], [4.93, 9.856, 2.86], [2.466, 3.15, 0.051]], "O": [[8.44, 1.327, 9.883], [2.425, 6.932, 0.634], [4.476, 10.9, 7.6], [7.005, 0.114, 7.56], [9.721, 11.074, 7.974], [7.283, 6.031, 2.393], [1.191, 6.898, 9.245], [7.233, 7.971, 6.3], [0.515, 7.142, 3.41], [3.93, 6.79, 6.652], [3.49, 1.099, 10.147], [10.223, 6.433, 0.537], [8.272, 5.44, 5.55], [1.02, 2.242, 9.717], [0.219, 2.753, 1.14], [10.029, 2.927, 8.173], [5.71, 6.041, 4.795], [3.134, 8.338, 2.957], [9.47, 1.252, 1.03], [4.836, 3.207, 11.324], [1.476, 0.442, 0.845], [4.552, 9.549, 5.278], [9.845, 4.754, 2.41], [11.355, 9.098, 7.921], [9.793, 7.621, 9.52], [9.914, 3.885, 10.574], [3.898, 5.651, 2.927], [1.827, 2.746, 4.641], [3.031, 0.124, 4.069], [3.451, 9.272, 0.331], [5.341, 5.918, 0.286], [3.556, 4.439, 6.78], [9.41, 2.778, 5.523], [9.162, 7.273, 3.918], [6.791, 8.565, 3.678], [5.431, 1.116, 3.708], [3.539, 7.505, 9.179], [10.501, 10.127, 5.327], [0.255, 1.253, 6.421], [11.053, 1.444, 3.568], [8.914, 8.292, 1.416], [5.996, 6.288, 8.855], [5.619, 2.1, 9.023], [7.366, 3.265, 3.286], [7.319, 10.562, 1.833], [1.251, 5.039, 1.888], [4.585, 3.611, 4.475], [10.685, 10.478, 1.996], [7.759, 3.919, 7.896], [3.385, 2.568, 2.251], [1.765, 10.289, 6.502], [1.419, 4.466, 8.0], [4.478, 0.183, 0.82], [3.622, 4.819, 9.506], [11.152, 4.537, 5.381], [6.576, 11.222, 10.387], [2.222, 5.883, 4.619], [0.445, 8.673, 11.264], [1.314, 6.712, 6.82], [10.224, 5.431, 7.911], [6.775, 1.701, 0.811], [0.862, 4.734, 10.674], [3.974, 1.397, 6.075], [6.5, 2.243, 6.153], [7.157, 4.058, 10.485], [8.228, 0.455, 4.2], [9.068, 10.183, 10.775], [10.463, 7.329, 6.143], [2.094, 9.96, 9.752], [7.488, 9.095, 8.792]], "Ta": [[9.151, 4.316, 6.682], [0.354, 6.354, 5.137], [2.3, 8.1, 10.52], [11.066, 7.259, 8.035], [3.417, 10.846, 5.897], [3.523, 2.051, 3.999], [8.124, 10.769, 8.924], [2.367, 6.719, 2.577], [7.282, 7.065, 4.756], [3.989, 5.351, 5.186], [11.337, 2.494, 5.091], [7.057, 1.839, 4.363], [5.341, 1.384, 10.917], [5.485, 1.225, 7.389], [2.8, 10.997, 11.153], [11.103, 4.603, 0.944], [10.016, 8.41, 11.181], [11.157, 0.869, 1.762], [9.021, 6.48, 2.216], [0.17, 3.72, 9.145], [2.833, 5.85, 8.027], [8.509, 3.153, 9.531], [11.233, 10.688, 6.835], [7.958, 0.218, 0.493], [5.494, 5.057, 10.098]]}}, "run_times": ["melt and quench on the learned potential PET-MAD-S 1.6 (with VASP's single points, to correct its pressure), 6 runs (100 atoms): 5,688 to 10,580 s each on 4 vCPUs (AMD EPYC, Intel Xeon).", "r²SCAN+rVV10 relaxation in VASP, 6 runs (100 atoms): 851 to 6,715 s each on 16 vCPUs (AMD EPYC, Intel Xeon).", "r²SCAN response to a field in VASP, 4 runs (100 atoms): 1,628 to 3,696 s each on 16 vCPUs (Intel Xeon).", "r²SCAN+rVV10 force constants in VASP, 4 runs (100 atoms): 1,047 to 1,734 s each on 16 vCPUs (AMD EPYC).", "r²SCAN+rVV10 elastic constants in VASP, 6 runs (100 atoms): 1,188 to 1,906 s each on 16 vCPUs (AMD EPYC, Intel Xeon).", "HSE06 levels in VASP, 4 runs (100 atoms): 294 to 343 s each on 16 vCPUs (AMD EPYC, Intel Xeon).", "r²SCAN optical spectrum in VASP, 4 runs (100 atoms): 743 to 1,224 s each on 16 vCPUs (AMD EPYC, Intel Xeon).", "r²SCAN response to a field in VASP (again, by damped steps, as the Born charges had missed their sum rule) (100 atoms): 4,869 s on 16 vCPUs (AMD EPYC)."]}